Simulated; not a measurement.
{"step": "Si2H6* + F* → SiH3SiH2* + HF*", "face": "Ti₅Si₃(0001)", "about": "Part of a network of reactions for the thermal atomic layer deposition of Ti5Si3 on itself. The slab was cut from the crystal at rev-vdW-DF2's lattice (a = 7.444, c = 5.105 Å), and is 7.7 Å thick, with its lowest 53% of atoms held and Si and Ti outermost. In rev-vdW-DF2 it had the lowest surface energy of 13 endings of 3 low-index faces that aren't polar, each in its smallest cell, at chemical potentials midway between those of the film's equilibria with its two neighbouring solids. It's a magnet in rev-vdW-DF2, with up to 0.3 μB on an atom, and the learned potentials that proposed its structures take no spin. In rev-vdW-DF2's tests of this slab with Cl, CO and an adatom, a finer k-mesh than the energies' moved an energy of adsorption by up to 0.005 eV (0.2%), and more held layers by 0.08 eV (3.8%), where the percentages are of those energies' mean size. The moments lie in the slab's held underside, and the calculated crystal has none. They vary by a few μB a cell with the method and the k-mesh, at little cost in energy. r²SCAN+rVV10 would make the clean slab a stronger magnet, and 10 meV an atom lower than without spin, but that state isn't used.", "method": "Plane-wave PAW DFT in our DFT code. rev-vdW-DF2 made the structures and vibrations, from starts that learned potentials proposed, and r²SCAN+rVV10, optB88-vdW and RPBE are single points on those structures. optB88-vdW is close kin to rev-vdW-DF2, so their agreement shows little, and RPBE has no dispersion, so it binds large fragments too weakly. A star marks what is adsorbed. Each fragment is alone in its cell on a clean face, where a film that grows is crowded and rough. Energies are electronic, with no zero-point energy unless they say so. The slab is Ti54Si36, with its lowest 48 atoms held, in a cell of 1.44 nm² by 25 Å, with a dipole correction. Its k-mesh is 2×2 shifted for structures and 3×3 shifted for energies, which are extrapolated from a Gaussian smearing of 0.2 eV. Each energy had a search for lower electronic states. rev-vdW-DF2's also tested for a magnet, and the other methods have spin only where it found one. Wavenumbers are with the slab held still, so by the reduced mass the stretch of a bond to one of its atoms is too low, by up to about half where that atom is much the lighter. Reactants and products are each at their lowest found, and apart, from runs that aren't among those timed here. For a metal complex that any cycle doses, a whole silane, H2, O2, O3 and N2O, that is only among the forms in which it lands from the gas. Atoms count as bonded within 1.22 times the sum of their covalent radii plus 0.1 Å, and hollows of different stacking aren't told apart.", "search": "The learned potential PET-MAD began 18 scans and 40 guesses with the bonds half made, and refined the lowest, which it also tried at 24 other places. Another learned potential climbed from 32 copies of the lowest tops. DFT tried 2 of the lowest paths, and a lower one may exist. Moves between sites and conformers are taken to be faster than the step. One calculator jumped between all these structures, which is the likely cause of any warning on its trajectory's energy.", "known_errors": ["Against 15 barriers of small molecules on Ru, Rh, Ir and NiAl, derived from measurements (three are those of functionals that match molecular beams, one of them RPBE), the mean absolute error was 0.41 eV (46% of the mean size) in rev-vdW-DF2, 0.50 (55%) in r²SCAN+rVV10, 0.35 (39%) in optB88-vdW and 0.16 (18%) in RPBE. On average rev-vdW-DF2 put the 7 from the gas 0.56 eV (77%) too low, the 5 splittings on the surface 0.29 eV (31%) too low and the 3 recombinations 0.28 eV (22%) too high. In rev-vdW-DF2, 29 differences between them of over 0.2 eV (0.87 on average) were 58% off, and 86% had the right sign. So rev-vdW-DF2 missed our pass mark (0.2 eV and 25%, with differences under 50% off and 85% right in sign). RPBE met it. Trends between faces are barely tested. No measured case had a halogen, a precursor or a large ligand, or was on Mo or a silicide.", "A random 162 steps were searched again on PET-MAD alone, about three times as hard and from another seed. In rev-vdW-DF2 its top was over 0.1 eV lower (about 14% of a typical barrier) in 24, and that much higher in 11. Only 10 of the lower ones were converged saddles that lead to the products, and those were at most 0.5 eV lower.", "As a test of the program alone, VASP made r²SCAN+rVV10 single points on the same structures for 1099 steps of smaller fragments without spin. Its barriers differed from our DFT code's by a mean 0.004 eV (0.6% of their mean size), and by at most 0.03."], "outcome": "The top is a saddle that was converged on DFT's forces, with a negative curvature along its mode. DFT relaxations from its two sides gave the structures before and after it. Those could stop at 0.05 eV/Å, so either may be a shelf and no true minimum.", "top_above_the_reactants_eV": {"rev-vdW-DF2": 2.93, "r²SCAN+rVV10": 3.1, "optB88-vdW": 2.96, "RPBE": 2.66, "range": "0.44 eV, 15% of their mean size (0.17 eV without RPBE)"}, "reaction_energy_eV": {"rev-vdW-DF2": 1.97, "r²SCAN+rVV10": 2.09, "optB88-vdW": 2.06, "RPBE": 1.91, "range": "0.18 eV, 9% of their mean size (0.12 eV without RPBE)", "signs": "agree"}, "rates": {"about": "By transition-state theory, at kT/h over the highest in free energy of the top and the two sides, with no tunnelling, diffusion or count of equivalent paths. Where two fragments meet, a constant is per site, and is to be multiplied by both coverages. The adsorbate's atoms vibrate harmonically on a rigid slab, with imaginary modes and those under 50 cm⁻¹ raised to that, which understates the entropy of what is loosely bound.", "°C": [200, 300, 400], "forward": {"rev-vdW-DF2_zero_point_change_to_the_top_eV": -0.07, "rev-vdW-DF2_prefactor_over_the_top_at_300_°C_per_s": "3.4e+13", "log10_rate_constant_per_s": {"rev-vdW-DF2": [-17.0, -11.6, -7.8], "r²SCAN+rVV10": [-18.9, -13.2, -9.1], "optB88-vdW": [-17.4, -11.9, -8.1], "RPBE": [-14.2, -9.3, -5.8], "range": [4.7, 3.9, 3.3], "range_without_RPBE": [1.9, 1.6, 1.3]}}, "backward": {"rev-vdW-DF2_zero_point_change_to_the_top_eV": -0.1, "rev-vdW-DF2_prefactor_over_the_top_at_300_°C_per_s": "2.9e+13", "log10_rate_constant_per_s": {"rev-vdW-DF2": [4.2, 5.9, 7.1], "r²SCAN+rVV10": [3.6, 5.4, 6.6], "optB88-vdW": [4.9, 6.4, 7.5], "RPBE": [6.4, 7.7, 8.6], "range": [2.8, 2.3, 2.0], "range_without_RPBE": [1.3, 1.0, 0.9]}}}, "in_rev-vdW-DF2": {"apart": {"Si2H6*": "Si to 3 Ti; H to 1 Ti (×3)", "F*": "F to 3 Ti", "HF*": "F to 1 Ti", "SiH3SiH2*": "Si to 3 Ti; H to 1 Ti (×3); Si to 1 Ti"}, "along_the_path": {"before": {"eV_against_the_top_on_the_structures_mesh": -1.38, "parting_Si1–H2_Å": 1.5, "forming_H2–F9_Å": 2.88, "bonded": "Si to 1 Si and 2 Ti; H to 1 Ti (×3); F to 1 Ti"}, "top": {"eV_against_the_top_on_the_structures_mesh": 0.0, "parting_Si1–H2_Å": 1.86, "forming_H2–F9_Å": 1.15, "bonded": "Si to 3 Ti; H to 1 Ti (×3); F to 1 Ti"}, "after": {"eV_against_the_top_on_the_structures_mesh": -0.15, "parting_Si1–H2_Å": 2.33, "forming_H2–F9_Å": 0.96, "bonded": "Si to 3 Ti; H to 1 Ti (×2); F to 1 Ti"}}, "at_the_top": {"bonds_to_the_slab_Å": {"Si1–Ti(s)": [2.58, 2.58, 2.72], "H2–Ti(s)": [2.05], "H3–Ti(s)": [1.87], "H4–Ti(s)": [1.87], "F9–Ti(s)": [2.12]}, "own_bonds_Å": {"Si1–H2": 1.86, "Si1–H3": 1.64, "Si1–H4": 1.64, "Si1–Si5": 2.36, "Si5–H6": 1.49, "Si5–H7": 1.49, "Si5–H8": 1.5, "H2–F9": 1.15}, "bader_charge_e": -1.13, "bader_charges_e": {"Si1": 0.48, "H2": 0.28, "H3": -0.62, "H4": -0.62, "Si5": 1.97, "H6": -0.64, "H7": -0.64, "H8": -0.64, "F9": -0.69}, "work_function_eV": {"clean": 4.54, "with_it": 4.73}, "d_band_centre_of_the_bonded_atoms_when_clean_eV": 0.95, "moment_of_the_cell_μB": {"clean": 2.07, "with_it": 2.49}, "largest_move_of_a_slab_atom_Å": 0.35, "wavenumbers_cm-1": "793i 47 61 92 117 123 169 231 312 372 443 469 488 493 515 637 833 910 913 1261 1275 1332 1361 1380 2131 2155 2165", "structure_Å": "Si1 0.00 0.00 1.77; H2 -1.58 0.91 2.15; H3 1.33 0.96 1.68; H4 -0.17 -1.63 1.68; Si5 0.23 -0.13 4.11; H6 -0.94 -0.87 4.69; H7 0.28 1.24 4.69; H8 1.48 -0.86 4.46; F9 -2.57 1.48 2.11; Ti(s) -0.21 -1.67 -0.19; Ti(s) -1.88 1.09 0.14; Ti(s) 1.34 1.01 -0.19"}}, "doubts": ["Some of these results are doubtful; see the notes after them."], "notes_on_the_results": {"doubts": ["Si2H6* has no spin in r²SCAN+rVV10, which would make the slab a stronger magnet. Its energy includes rev-vdW-DF2's change with spin less the clean slab's, of -0.02 eV.", "Si2H6* had the program's warning on its electronic state: unconfirmed state.", "F* has no spin in r²SCAN+rVV10, which would make the slab a stronger magnet. Its energy includes rev-vdW-DF2's change with spin less the clean slab's, of -0.04 eV.", "F* had the program's warning on its electronic state: changed order, unconfirmed state.", "HF* has no spin in r²SCAN+rVV10, which would make the slab a stronger magnet. Its energy includes rev-vdW-DF2's change with spin less the clean slab's, of -0.01 eV.", "HF* had the program's warning on its electronic state: unconfirmed state.", "SiH3SiH2* has no spin in r²SCAN+rVV10, which would make the slab a stronger magnet. Its energy includes rev-vdW-DF2's change with spin less the clean slab's, of -0.01 eV.", "SiH3SiH2* had the program's warning on its electronic state: unconfirmed state.", "The top has no spin in r²SCAN+rVV10, which would make the slab a stronger magnet. Its energy includes rev-vdW-DF2's change with spin less the clean slab's, of -0.01 eV.", "The top had the program's warning on its electronic state: unconfirmed state."]}, "run_times": ["a search for a fragment's poses with the learned potential PET-MAD (98 atoms): 432 s on 16 vCPUs (Intel Xeon).", "a search for a step's saddles with the learned potential PET-MAD (99 atoms): 3,371 s on 16 vCPUs (Intel Xeon).", "rev-vdW-DF2 search for a saddle and its ends in our DFT code, with the learned potential PET-MAD choosing the steps (99 atoms): 3,045 s on 16 vCPUs (AMD EPYC).", "rev-vdW-DF2 relaxation of a slab in our DFT code (90 atoms): 360 s on 16 vCPUs (AMD EPYC).", "rev-vdW-DF2 single point on a slab in our DFT code, with a search for lower electronic states, 5 runs (90 to 99 atoms): 38 to 9,352 s each on 16 vCPUs (AMD EPYC, Intel Xeon).", "r²SCAN+rVV10 single point on a slab in our DFT code, with a search for lower electronic states, 2 runs (90 to 99 atoms): 224 to 334 s each on 16 vCPUs (AMD EPYC, Intel Xeon).", "optB88-vdW single point on a slab in our DFT code, with a search for lower electronic states, 2 runs (90 to 99 atoms): 889 to 1,069 s each on 16 vCPUs (AMD EPYC).", "RPBE single point on a slab in our DFT code, with a search for lower electronic states, 2 runs (90 to 99 atoms): 1,175 to 3,384 s each on 16 vCPUs (AMD EPYC, Intel Xeon).", "searches for saddles and their ends with a learned potential, and not DFT (99 atoms): 23 s on one shared H100.", "rev-vdW-DF2 force constants of an adsorbate by finite differences in our DFT code, 2 runs (99 atoms): 974 to 1,828 s each on 16 vCPUs (AMD EPYC, Intel Xeon)."]}